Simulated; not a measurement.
{"formula": "Sr4CaH10", "space_group": "R-3m", "property": "refractive index and optical absorption", "method": {"name": "r²SCAN by independent particles, moved to HSE06's gap, without excitons, local fields, phonons or spin–orbit coupling", "program": "dft", "known_error": "In our tests on 54 crystals with direct gaps over 1.2 eV, it missed the refractive index measured below the gap by 3% on average, while Abbe numbers were about a quarter too high, and absorption near the edge was often only half the measured."}, "notes": ["The onsets share the error of HSE06's gap. In our tests on 150 semiconductors to which it gave 1 to 4 eV, HSE06 missed the measured gap by 0.3 eV on average, and was up to about 1 eV too narrow in ionic ones.", "Coordinates of k are in the reciprocal axes of the conventional cell."], "caution": "Some of these results are doubtful; see the notes after them.", "structure": {"cell": {"a": 4.087, "c": 49.899}, "sites": [["Sr", "6c", 0, 0, 0.2008], ["Sr", "6c", 0, 0, 0.3975], ["Ca", "3a", 0, 0, 0], ["H", "6c", 0, 0, 0.0468], ["H", "6c", 0, 0, 0.1499], ["H", "6c", 0, 0, 0.2518], ["H", "6c", 0, 0, 0.3473], ["H", "6c", 0, 0, 0.4485]], "relaxed_in": "r²SCAN", "starting_structure": "a calculated one from the Alexandria database"}, "values": {"refractive_index_at_long_wavelengths": 1.8, "electronic_permittivity": 3.22, "refractive_index_at_589_nm": 1.85, "birefringence_at_long_wavelengths": 0.001, "birefringence_at_589_nm": 0.002, "abbe_number": null, "onset_of_direct_absorption_at_1_per_μm_eV": 4.06, "onset_above_band_gap_eV": 2.48, "onset_of_direct_absorption_at_10_per_μm_eV": 4.27, "direct_absorption_at_589_nm_per_μm": 0, "efficiency_of_an_ideal_solar_cell_0.5_μm_thick_by_direct_absorption_percent": 0.0}, "ground_state": {"method": "r²SCAN", "program": "dft", "energy_above_hull_meV_per_atom": 36, "magnetic_order": "none"}, "notes_on_the_results": {"notes": ["Every transition is moved up by 0.72 eV, which makes the least direct gap 3.81 eV, as in HSE06. The band gap in HSE06 is 1.59 eV, and without phonons nothing is absorbed between the two.", "The transition across r²SCAN's least direct gap, at the zone-boundary point k = (0, 0.5, 1), is forbidden or nearly so: its Kane energy 2|p|²/m is under 0.01 eV. The first transition at that point whose mean Kane energy is 1 eV or more lies 0.27 eV higher.", "The polarisations' onsets lie close together: their spread, from where one reaches 1 per μm to where all do, is 0.01 eV.", "Up to 11 eV, the mean ε₂, smoothed by 0.1 eV, has peaks of 4.0 at 5.9 eV, 3.4 at 7.7 eV and 3.7 at 9.5 eV.", "The mean index rises by 0.0464 from 656 to 486 nm, for an Abbe number of 18.4, which doesn't count, since with phonons the crystal would absorb some of that light across its indirect gap.", "Sunlight (AM1.5G) offers 26.0 mA/cm² above the band gap of 1.59 eV, of which a film 500 nm thick on a mirror, with no reflection at its front, absorbs 0.0 by direct transitions. With only the radiative loss of a perfect absorber with that gap, a film's efficiency would be 0.0%. With so indirect a gap a real film also absorbs with a phonon's help, as silicon does, and could be far more efficient.", "The remaining notes are on the crystal's structure and ground state.", "At its size, the gap in r²SCAN is typically 20 to 40% too narrow, by our tests, and can be under half the real one."]}, "run_times": {"this_property": ["HSE06 single point with band energies (15 atoms, 100 k-points, bands at 2 k-points): 22 s on 16 vCPUs (Intel Xeon).", "r²SCAN single point with independent-particle optics (15 atoms, 100 k-points, 105 bands, k·p interpolation between the k-points): 76 s on 4 vCPUs (Intel Xeon).", "r²SCAN single point with independent-particle optics (15 atoms, 100 k-points, 1 k-point for the optics, 51 empty bands): 14 s on 4 vCPUs (Intel Xeon).", "Together these used 12 vCPU-minutes."]}}